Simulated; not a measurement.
{"formula": "LaMnCuP2", "space_group": "I-4m2", "property": "magnetic moments under pressure", "method": {"name": "r²SCAN, from cells of slightly less and more volume with the shape and atoms relaxed, at 0 K", "program": "dft", "known_error": "In our tests of r²SCAN on three strongly magnetic metals, the net moment's fall with pressure was within 12% of the measured one in two of them, but three times too small in YFe₂, and in 29 crystals whose d ln m/d ln V was 1 or more, another meta-GGA found no magnetic order in half, and typically differed by a factor of two in the rest."}, "notes": ["The remaining notes are on the crystal's structure and ground state.", "r²SCAN can give a metal moments that are too large, or that the real one lacks, and can choose the wrong order."], "values": {"log_moment_slope_with_log_volume": 0.63, "hydrostatic_bulk_modulus_GPa": 87.1}, "structure": {"cell": {"a": 3.873, "c": 11.967}, "sites": [["La", "2a", 0, 0, 0], ["Mn", "2c", 0, 0.5, 0.25], ["Cu", "2d", 0, 0.5, 0.75], ["P", "4e", 0, 0, 0.3657]], "relaxed_in": "r²SCAN", "starting_structure": "a calculated one from the Alexandria database"}, "ground_state": {"method": "r²SCAN", "program": "dft", "energy_above_hull_meV_per_atom": 0, "magnetic_order": "antiferromagnetic"}, "notes_on_the_results": {"notes": ["With 2% less and more volume (steps of 0.02 in ln V), and the shape and atoms relaxed, in the same magnetic order, the pressure changes by +1.81 and −1.68 GPa, which is a bulk modulus of 87.1 GPa. Each 1% of volume changes a by 0.23% and c by 0.53%.", "The integral of the spin density's size, which is 0.83 μB per atom, changes by −1.30% when squeezed and by +1.23% when stretched, so d ln m/d ln V is 0.63."]}, "run_times": {"this_property": ["r²SCAN relaxation in a fixed cell, 8 runs (10 atoms, 640 k-points, spin-polarised): from 12 s (1 step) to 50 s (3 steps) on 16 vCPUs, summing to 4.6 min."]}}